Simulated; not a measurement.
{"formula": "Ba3ZnPtO6", "space_group": "R-3c", "property": "relaxed structure and formation energy", "method": {"name": "r²SCAN", "program": "dft", "known_error": "On oxides and halides in our tests, it missed measured formation enthalpies by 0.07 eV per atom and volumes by 1% on average. Its competing phases and elements may have used any of our builds. Put on one zero, their energies agreed within 0.13 meV per atom in nine of ten, but about one magnetic run in fifty ended in another state."}, "notes": ["A learned potential took the relaxation's first steps, and DFT finished it. No distortion of lower symmetry was looked for, except any that an order of spins or orbitals brings, so the crystal may be unstable against one.", "The values with spin–orbit coupling rest on a further run, with no atom moved. All the others leave it out.", "The hull is built from a list of measured and predicted phases of these elements, in the same method. Most of those were relaxed by a learned potential and then loosely by DFT, which in a few left the potential's cell as it was.", "In our tests the cohesive energies of 22 transition metals missed by 0.4 eV per atom on average, and a compound carries its elements' errors in proportion.", "The formation energy is relative to bcc Ba, hcp Zn, fcc Pt and O₂ molecules.", "Our list of phases has no other structure of this formula, so none was compared.", "In our tests on compounds of Rh, Ir, Pd, Pt or Au with oxygen or a halogen, the gap in r²SCAN was typically 30 to 50% narrower than HSE06's, which may itself be too wide.", "With spin–orbit coupling a gap in r²SCAN is usually too narrow, so it needn't be nearer the real one than the gap without."], "values": {"formation_energy_eV_per_atom": -2.174, "energy_above_hull_meV_per_atom": 0, "cohesive_energy_eV_per_atom": 4.93, "band_gap_eV": 3.0, "gap_is_direct": false, "least_direct_gap_eV": 3.08, "density_g_per_cm3": 7.52, "volume_Å3_per_atom": 15.44, "magnetic_order": "none", "formation_energy_with_spin_orbit_eV_per_atom": -2.181, "band_gap_with_spin_orbit_eV": 2.9, "least_direct_gap_with_spin_orbit_eV": 2.95, "dimensions_of_bonding": 3, "is_polar": false, "nearest_neighbours_Å": {"Pt–O": 2.04, "Zn–O": 2.21, "Ba–O": 2.62}, "neighbours": {"Ba": "8 O at 2.62 to 2.85 Å", "Zn": "6 O at 2.21 Å [ZnO₆ trigonal prism]", "Pt": "6 O at 2.04 Å [PtO₆ octahedron, angles 83 to 97°]", "O": "1 Pt at 2.04 Å, 1 Zn at 2.21 Å (Pt–O–Zn 85°) and 4 Ba at 2.62 to 2.85 Å"}, "shortest_distances_of_other_pairs_Å": {"Zn–Pt": 2.87, "Ba–Pt": 3.38, "Ba–Zn": 3.66, "Ba–Ba": 3.76}, "lowest_mixture_of_other_formulas": [{"formula": "Ba5Pt2O9", "space_group": "P321", "share_of_atoms": 0.727, "formation_energy_eV_per_atom": -2.183, "structure_is_from": "the Materials Project"}, {"formula": "BaZnO2", "space_group": "P3_121", "share_of_atoms": 0.182, "formation_energy_eV_per_atom": -2.263, "structure_is_from": "the Materials Project"}, {"formula": "ZnO", "space_group": "P6_3mc", "share_of_atoms": 0.091, "formation_energy_eV_per_atom": -1.636, "structure_is_from": "the Materials Project"}], "energy_above_that_mixture_meV_per_atom": -26}, "structure": {"cell": {"a": 10.118, "c": 11.49}, "sites": [["Ba", "18e", 0.3621, 0, 0.25], ["Zn", "6a", 0, 0, 0.25], ["Pt", "6b", 0, 0, 0], ["O", "36f", 0.0161, 0.1619, 0.3856]], "relaxed_in": "r²SCAN", "before_relaxation": {"source": "a guess, made by putting other elements into another crystal's structure, and relaxing or resizing it with learned potentials", "space_group": "R-3c", "cell": {"a": 10.14, "c": 11.491}, "sites": [["Ba", "18e", 0.3609, 0, 0.25], ["Zn", "6a", 0, 0, 0.25], ["Pt", "6b", 0, 0, 0], ["O", "36f", 0.0162, 0.1617, 0.3856]]}}, "notes_on_the_results": {"notes": ["Through its 8 O, Ba shares faces with 4 Ba and 2 Pt, edges with 4 Ba and 3 Zn, and corners with 4 Ba, 2 Zn and 2 Pt. Through its 6 O, Zn shares faces with 2 Pt, edges with 9 Ba, and corners with 6 Ba. Through its 6 O, Pt shares faces with 6 Ba and 2 Zn, and corners with 6 Ba.", "The relaxed crystal is itself among the listed phases, one built by analogy with a form of Sr₃ZnPtO₆.", "No moments survive from a start with parallel spins.", "The band gap is indirect, from the zone-boundary point k = (0.5, 0.5, 0) to Γ. The least direct gap lies at the zone-boundary point k = (0.5, 0.5, 0). Here k is in the reciprocal axes of the conventional cell."]}, "run_times": {"relaxation_and_ground_state": ["The learned potential PET-MAD, first guess at the structure, which DFT may not use (22 atoms): 10 s on 4 vCPUs (AMD EPYC).", "r²SCAN single point, 3 runs (22 atoms): from 13 s (3×3×3 k-mesh) to 27 s (128 k-points) on 4 vCPUs (AMD EPYC), summing to 65 s.", "r²SCAN relaxation (22 atoms, 32 k-points, 5 steps): 24 s on 4 vCPUs (AMD EPYC).", "r²SCAN single point with band energies (22 atoms, 32 k-points, bands at 28 k-points): 9 s on 16 vCPUs (AMD EPYC).", "r²SCAN single point with band energies (22 atoms, 32 k-points, bands at 8 k-points): 16 s on 4 vCPUs (AMD EPYC).", "r²SCAN+SOC single point with band energies, 2 runs (22 atoms, 3×3×3 k-mesh): 14 s (bands at 10 k-points) and 18 s (with a search for the band edges over many further k-points) on 16 vCPUs (AMD EPYC).", "Together these used 19 vCPU-minutes."]}}